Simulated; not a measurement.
{"formula": "Ca3GeO4Cl2", "space_group": "Pnma", "property": "lattice thermal conductivity", "of": {"temperature_K": 300}, "method": {"name": "the phonons' Boltzmann equation with three-phonon, four-phonon and isotope scattering, and wave-like tunnelling between branches, on forces from r²SCAN", "program": "The DFT code, phono3py 4.13 and FourPhonon 1.3, with our own scripts for the force constants", "known_error": "In our test of r²SCAN near 300 K on 7 crystals with such strongly damped phonons, it was typically a factor of 1.4 from the measured value, and mostly too low."}, "notes": ["The conductivity is a mean over directions, for the perfect lattice as it is at 0 K, whether or not that survives to this temperature.", "The force constants were fitted to the forces in 36 randomly displaced supercells, with Born charges found by perturbation theory with r²SCAN.", "The strongest bonds set the cubic forces' share, which says little of a loosely held atom.", "The carriers' medians are weighted by the heat that each mode carries, and that of the free path needn't be the product of the other two. These medians follow whichever modes still carry the heat, so more scattering can raise them.", "Branches are counted from the lowest at each wavevector.", "The phonons' mesh has 105 wavevectors, and a listed mode's share of the heat is that of all its equivalent wavevectors together. The modes nearest Γ also stand for the longer waves that the mesh misses, so their shares, and those of the lowest frequencies, depend on the mesh.", "Tunnelling between branches is in the conductivity, and is left out of the shares of the heat and of the medians.", "An element's sites are numbered in the order in which the structure lists them.", "Wavevectors q are in the reciprocal axes of the conventional cell.", "The remaining notes are on the crystal's structure and ground state.", "The gap in r²SCAN is typically 20 to 30% too narrow, by our tests."], "caution": "Some of these results are doubtful; see the notes after them.", "structure": {"cell": {"a": 11.614, "b": 10.354, "c": 5.721}, "sites": [["Ca", "4c", 0.0395, 0.25, 0.1006], ["Ca", "8d", 0.165, 0.5807, 0.3831], ["Ge", "4c", 0.2781, 0.25, 0.3216], ["O", "4c", 0.3353, 0.25, 0.6046], ["O", "4c", 0.3973, 0.25, 0.1275], ["O", "8d", 0.1963, 0.1177, 0.222], ["Cl", "8d", 0.0713, 0.0676, 0.7474]], "relaxed_in": "r²SCAN", "starting_structure": "a measured one from the Crystallography Open Database"}, "values": {"conductivity_W_per_m_K": 1.3, "conductivity_by_axis_W_per_m_K": {"a": 0.91, "b": 1.7, "c": 1.3}, "isotopically_pure_conductivity_W_per_m_K": 1.3, "conductivity_in_100_nm_grains_W_per_m_K": 1.2, "conductivity_by_axis_within_one_100_nm_grain_W_per_m_K": {"a": 0.88, "b": 1.5, "c": 1.2}, "frequency_below_which_heat_is_carried_in_100_nm_grains_cm-1": {"50%": 64, "90%": 285}, "percent_of_heat_by_the_lowest_three_branches_in_100_nm_grains": 32, "lattice_thermal_diffusivity_mm2_per_s": 0.66, "isochoric_heat_capacity_MJ_per_m3_K": 1.99, "heat_carriers": {"median_free_path_nm": 4.6, "median_speed_km_per_s": 2.1, "median_lifetime_ps": 2.2, "percent_of_heat_capacity_that_carries_half_the_heat": 1.4}, "frequency_below_which_heat_is_carried_cm-1": {"50%": 55, "90%": 263}, "percent_of_heat_by_frequency_cm-1": {"0 to 50": 41, "50 to 100": 28, "100 to 150": 11, "150 to 200": 5, "200 to 250": 3, "250 to 300": 4, "300 to 350": 1, "350 to 400": 1, "over 400": 5}, "percent_of_heat_by_branch": {"1": 15, "2": 12, "3": 12, "4": 5, "5": 10, "6": 4, "7 to 120": 43}, "modes_that_carry_the_most_heat": [{"branch": 1, "at": "q = (0, 1/5, 0)", "equivalent_wavevectors": 2, "frequency_cm-1": 17, "speed_km_per_s": 2.6, "lifetime_ps": 61, "percent_of_heat": 8.0}, {"branch": 5, "at": "q = (0, 0, 1/7)", "equivalent_wavevectors": 2, "frequency_cm-1": 51, "speed_km_per_s": 5.5, "lifetime_ps": 6.0, "percent_of_heat": 4.9}, {"branch": 2, "at": "q = (0, 1/5, 0)", "equivalent_wavevectors": 2, "frequency_cm-1": 23, "speed_km_per_s": 3.5, "lifetime_ps": 19, "percent_of_heat": 4.5}, {"branch": 2, "at": "q = (0, 0, 1/7)", "equivalent_wavevectors": 2, "frequency_cm-1": 25, "speed_km_per_s": 3.0, "lifetime_ps": 11, "percent_of_heat": 2.7}, {"branch": 1, "at": "q = (0, 1/5, 1/7)", "equivalent_wavevectors": 4, "frequency_cm-1": 30, "speed_km_per_s": 2.7, "lifetime_ps": 7.9, "percent_of_heat": 2.5}, {"branch": 4, "at": "q = (1/3, 1/5, 1/7)", "equivalent_wavevectors": 8, "frequency_cm-1": 46, "speed_km_per_s": 3.1, "lifetime_ps": 3.0, "percent_of_heat": 2.5}, {"branch": 3, "at": "q = (1/3, 1/5, 0)", "equivalent_wavevectors": 4, "frequency_cm-1": 36, "speed_km_per_s": 3.0, "lifetime_ps": 4.1, "percent_of_heat": 1.9}, {"branch": 3, "at": "q = (1/3, 0, 0)", "equivalent_wavevectors": 2, "frequency_cm-1": 29, "speed_km_per_s": 3.0, "lifetime_ps": 6.0, "percent_of_heat": 1.8}], "heat_capacity_weighted_anharmonic_linewidth_percent_of_frequency": 4.3, "cubic_forces_at_classical_thermal_displacements_percent_of_harmonic": 17, "four_phonon_percent_of_heat_carrying_phonons_scattering": 14, "tunnelling_percent_of_conductivity": 39}, "ground_state": {"method": "r²SCAN", "program": "dft", "energy_above_hull_meV_per_atom": 4, "magnetic_order": "none"}, "notes_on_the_results": {"notes": ["The conductivity would be 12% higher without four-phonon scattering, and unchanged in the relaxation-time approximation.", "Our own correction for the longest sound waves, which phono3py's mesh samples poorly, gives 8% of the conductivity.", "The grains' walls are taken to scatter every phonon. The conductivity in grains includes 0.52 W/(m K) of tunnelling, which was calculated again with the walls' scattering added to the modes' widths. The values by axis within one grain include tunnelling.", "Tunnelling isn't calculated again for the mean values without four-phonon scattering and with one isotope of each element, but is held at 0.52 W/(m K).", "By the fitted force constants, the lowest optical mode at Γ is 19 cm⁻¹, with 77% of its kinetic energy on Cl and 14% on Ca; and the lowest mode of the waves that double the cell, at q = (1/2, 0, 0), is 28 cm⁻¹, with 59% of its kinetic energy on Cl and 27% on Ca (14% on Ca1 and 13% on Ca2). Under 40 cm⁻¹ the fit can be off by tens of cm⁻¹, and can hide a weak instability. A mode can be low because its atoms are heavy, so these shares needn't show which atom is held most loosely.", "At 300 K its phonons are strongly damped. Heat then also shifts their frequencies, which is left out, and can change the value by a third or more.", "A separate calculation of its harmonic spectrum, by frozen waves, found no imaginary mode at its own wavevectors."]}, "run_times": {"this_property": ["Drawing of randomly displaced supercells: 3 s on 4 vCPUs (AMD EPYC).", "r²SCAN single point, 40 runs: from 8 s (120 atoms, 1 k-point) to 59 s (200 atoms, 4 k-points) on 16 vCPUs, summing to 17 min.", "r²SCAN DFPT permittivity and Born charges with their ground state (40 atoms, 16 k-points, further k-points of its own for the field's response): 38 s on 16 vCPUs (AMD EPYC).", "phono3py and FourPhonon, phonon Boltzmann transport with three-phonon scattering and randomly sampled four-phonon processes, after a fit of force constants to given forces (40 atoms, 105 three-phonon q-points): 7.6 min on 16 vCPUs (AMD EPYC).", "Together these used 6.8 vCPU-hours."]}}